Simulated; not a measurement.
{"formula": "SrPaS3", "space_group": "Pnma", "property": "magnetic ground state among collinear orders", "method": {"name": "r²SCAN", "program": "dft", "known_error": "On compounds of Ce, Yb and the actinides in our tests, it told rightly whether a magnet has a net moment or is an antiferromagnet in 29 of 41, and gave moments to 30 of 43 that have no magnetic order. Its competing phases and elements may have used any of our builds. Put on one zero, their energies agreed within 0.13 meV per atom in nine of ten, but about one magnetic run in fifty ended in another state."}, "notes": ["The moments are spins alone, and a site's is that within a sphere whose radius is about 0.4 of its atom's shortest bond.", "Few compounds of Pa have been made, so a missing competing phase is likelier than usual.", "A partly filled 5f shell has several states in r²SCAN, and a calculation can end in one that is up to 0.1 eV per atom above the lowest, with another gap and another ranking of the magnetic orders.", "The moments on protactinium are the spins alone, without the orbital moment, which opposes the spin and is usually as large or larger. The real moments on protactinium, and their order, may be quite different, or they may vanish.", "r²SCAN puts the filled 5f levels of protactinium too high and the empty ones too low, so the real gap may be much wider than r²SCAN's."], "caution": "Some of these results are doubtful; see the notes after them.", "values": {"magnetic_order": "antiferromagnetic", "kind_of_order_is_decided_in_this_method": true, "net_moment_μB_per_formula_unit": 0.0, "site_moments_μB": {"Pa": [0.88, -0.88]}, "list_of_orders": [{"order": "parallel spins", "energy_meV_per_magnetic_atom": 0}, {"order": "spins opposed in none of the Pa–Pa pairs at 4.09 Å, none at 4.37 Å, none at 4.65 Å and all at 7.61 Å", "energy_meV_per_magnetic_atom": 0.6}, {"order": "the ground state's order (spins opposed in all of the Pa–Pa pairs at 4.09 Å, half at 4.37 Å, half at 4.65 Å and half at 7.61 Å)", "energy_meV_per_magnetic_atom": 1.3}, {"order": "spins opposed in all of the Pa–Pa pairs at 4.09 Å, half at 4.37 Å, half at 4.65 Å and none at 7.61 Å", "energy_meV_per_magnetic_atom": 1.6}]}, "structure": {"cell": {"a": 7.585, "b": 4.163, "c": 15.785}, "sites": [["Sr", "4c", 0.1242, 0.25, 0.2081], ["Pa", "4c", 0.2613, 0.25, 0.9574], ["S", "4c", 0.0141, 0.25, 0.4063], ["S", "4c", 0.1658, 0.25, 0.7915], ["S", "4c", 0.3706, 0.25, 0.5553]], "relaxed_in": "r²SCAN", "starting_structure": "a calculated one from the Alexandria database"}, "ground_state": {"method": "r²SCAN", "program": "dft", "energy_above_hull_meV_per_atom": 16}, "notes_on_the_results": {"notes": ["By their coarse meshes of k-points, the list's energies can be several meV off.", "Spins are opposed in all of the Pa–Pa pairs at 4.16 Å and in half at 4.39 Å.", "This is the lowest state found from 12 collinear starts. The list's distances and energies, per Pa, are from rougher runs with fewer k-points, on the structure relaxed from parallel spins. With the two compared states relaxed and with the full k-points, this state lies 16.9 meV per Pa below parallel spins. The list leaves out further states, from +1.8 up. In the list, the states at 0 and +0.6 are metals.", "This order ends lower than in the list, after a relaxation that strains the crystal by up to 1.8% and shifts atoms by up to 0.05 Å.", "Its bands and formation energy have no values with spin–orbit coupling, since the further runs for that didn't find the crystal's gap again, even without the coupling.", "The sizes of their spin moments in μB with the coupling, and in brackets without it, are: Pa 0.78 (0.78 to 0.88)."]}}